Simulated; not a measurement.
{"formula": "Tl3Cu3Ta2S8", "space_group": "C2", "property": "point defect", "of": {"defect": "Cu vacancy", "site": ["Cu", "4c", 0.1263, 0.2452, 0.6808]}, "method": {"name": "r²SCAN+rVV10 supercell at one k-point, searched from several starting structures in PBEsol, corrected for its size, and set against HSE06's band edges", "program": "VASP 6.6.1, with our DFT code for the band edges and the permittivity, and pydefect 0.10.1 for the correction"}, "notes": ["In such a compound of Tl, HSE06's gap may be too wide as well as too narrow, and the levels' depths err with it. The edges' error also passes into the formation energies of charged states, and of those with a shallow or localised carrier.", "The remaining notes are on the crystal's structure and ground state.", "r²SCAN+rVV10 puts Cu's and Ag's filled d levels too high, so such a compound's gap is typically 0.6 to 1.1 eV too narrow, and can close.", "With spin–orbit coupling a gap in r²SCAN+rVV10 is usually too narrow, so it needn't be nearer the real one than the gap without."], "caution": "Some of these results are doubtful; see the notes after them.", "structure": {"cell": {"a": 19.234, "b": 5.514, "c": 7.237, "beta": 96.31}, "sites": [["Tl", "2a", 0, 0, 0], ["Tl", "4c", 0.1785, 0.5091, 0.2071], ["Cu", "2b", 0, 0.747, 0.5], ["Cu", "4c", 0.1263, 0.2452, 0.6808], ["Ta", "4c", 0.1317, 0.7449, 0.6911], ["S", "4c", 0.0383, 0.5094, 0.7564], ["S", "4c", 0.0945, 0.9798, 0.436], ["S", "4c", 0.1663, 1.0016, 0.9319], ["S", "4c", 0.2191, 0.4918, 0.6293]], "relaxed_in": "r²SCAN+rVV10", "starting_structure": "a calculated one from the Materials Project"}, "values": {"host_band_gap_eV": 2.62, "stable_charges": [0, -1], "transition_levels": [{"charges": "0/-1", "above_valence_band_eV": 0.07, "below_conduction_band_eV": 2.55, "kind": "shallow acceptor"}], "formation_energy_with_fermi_level_at_valence_band_top_eV": {"0": 1.32, "-1": 1.39}, "formation_energy_with_fermi_level_in_mid_gap_eV": 0.08, "growth_for_these_energies": {"favours_the_defect": "most", "chemical_potentials_from_elements_at_0_K_eV": {"Cu": -0.56}, "in_equilibrium_with": ["solid Tl₃TaS₄ from the Materials Project", "solid TlTaS₃ from the Materials Project", "solid Tl₄Ta₂S₁₁ from the Materials Project"]}, "opposite_growth": {"chemical_potentials_from_elements_at_0_K_eV": {"Cu": 0.0}, "in_equilibrium_with": ["elemental Cu"], "adds_to_formation_energy_eV": 0.56}}, "ground_state": {"method": "r²SCAN+rVV10", "program": "our DFT code", "energy_above_hull_meV_per_atom": 0, "magnetic_order": "none"}, "notes_on_the_results": {"notes": ["Charges from +1 to −1 were calculated, in a supercell of 64 atoms whose images lie 11.7 Å apart. There, at one mean-value k-point, away from Γ, VASP relaxed six defect structures with PBEsol, and then, with r²SCAN+rVV10, the best at each charge that the defect held. A relaxation stops, often at its first step in the second functional, once it is predicted to gain under 4 meV more in the first or 8 meV in the second, and that gain is counted. One that runs out of steps may have up to 50 meV left. The size correction (after Kumagai and Oba) uses a static permittivity of 13.4 to 18.8 by axis. Of two sites it is on the one that is lowest at a charge of −1, by 0.12 eV in PBEsol. Its other charges were started only there, and on another site its levels may differ.", "Aligned by the mean electrostatic potential, HSE06's valence-band top lies 0.49 eV below r²SCAN+rVV10's, and its conduction-band bottom 0.17 eV above r²SCAN+rVV10's, whose gap is 1.96 eV with the supercell's settings. These values leave out spin–orbit coupling, which narrows the ground state's gap by 0.22 eV. Unless it is said below, a deep level stays put while those edges move, so its depth changes by that edge's shift.", "The level (0/−1) is shallow: no deeper state of its hole was found by a search that began in PBEsol, and a hydrogen-like model with a calculated band mass of 1.3 free-electron masses binds it by roughly 0.067 eV.", "At a charge of −1, its 4 nearest S (at first 2.31 to 2.34 Å away) move by up to 0.2 Å outwards, and its 2 nearest Ta (at first 2.76 Å away) move about 0.05 Å inwards.", "With the Fermi level less than 1.23 eV below the conduction-band bottom its energy is below zero, so it would form until it had pushed the Fermi level back."], "on_the_method": {"known_error": "This sort of defect wasn't checked systematically, but donors' levels deeper than 0.1 eV were 0.4 eV from measured ones on average, and anion vacancies' 0.6 eV; formation energies were 0.5 eV off for Schottky and Frenkel pairs, nearly all in halides, and a like calculation of neutral oxygen vacancies was 0.8 eV off."}}, "run_times": {"this_property": ["Our DFT code, r²SCAN single point (16 atoms, 30 k-points): 19 s on 4 vCPUs (AMD EPYC).", "Our DFT code, r²SCAN single point (16 atoms, 135 k-points): 12 s on 16 vCPUs (AMD EPYC).", "Our DFT code, r²SCAN single point with band energies, 2 runs (16 atoms, 30 k-points): 11 s (bands at 27 k-points) and 27 s (bands at 79 k-points) on 16 vCPUs (AMD EPYC).", "Our DFT code, HSE06 single point with band energies (16 atoms, 30 k-points, bands at 2 k-points): 3.1 min on 16 vCPUs (Intel Xeon).", "Our DFT code, r²SCAN single point with band energies (16 atoms, 48 k-points, bands at 4 k-points): 36 s on 4 vCPUs (Intel Xeon).", "Our DFT code, r²SCAN DFPT Γ-point phonons, permittivity and Born charges with their ground state (16 atoms, 48 k-points, further k-points of its own for the field's response): 2.4 min on 16 vCPUs (Intel Xeon).", "Our DFT code, r²SCAN DFPT Γ-point phonons with their ground state (16 atoms, 162 k-points): 4.1 min on 16 vCPUs (Intel Xeon).", "pydefect, finite-size charge corrections, 8 runs: 2 to 4 s each on 4 vCPUs (AMD EPYC), summing to 23 s.", "Its runs, timed or not, include those on the perfect crystal, and any on an element, but not those behind its hull of competing phases."]}}